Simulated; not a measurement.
{"formula": "HoScS3", "space_group": "Pnma", "property": "refractive index and optical absorption", "method": {"name": "r²SCAN by independent particles, moved to HSE06's gap, without excitons, local fields, phonons or spin–orbit coupling", "program": "our DFT code"}, "notes": ["The 4f electrons of Ho are held in the core, so every transition from or to them is missing, and the real crystal can absorb light below these onsets.", "The onsets share the error of HSE06's gap. In our tests on six semiconductors with 4f electrons in the core, HSE06's gap was narrower than the measured one, mostly an edge of absorption, by 0.35 eV on average and by up to 0.6.", "The remaining notes are on the crystal's structure and ground state.", "Ho is calculated as trivalent, with its 4f electrons held in the core, so their moment and levels are left out. Its PAW file is pslibrary's, regenerated with an added f projector that was set by agreement with VASP.", "The gap in r²SCAN is usually too narrow, but the 4f levels that are left out, above all Pr's and Tb's, can really lie inside a wide gap, and make the real one narrower still."], "values": {"refractive_index_at_long_wavelengths": 2.6, "electronic_permittivity": 6.75, "refractive_index_at_589_nm": 2.79, "refractive_index_at_589_nm_by_polarisation": {"along a": 2.84, "along b": 2.75, "along c": 2.76}, "birefringence_at_long_wavelengths": 0.067, "birefringence_at_589_nm": 0.085, "abbe_number": 10, "onset_of_direct_absorption_at_1_per_μm_eV": 3.1, "onset_above_band_gap_eV": 0.38, "onset_of_direct_absorption_at_10_per_μm_eV": 3.33, "direct_absorption_at_589_nm_per_μm": 0, "efficiency_of_an_ideal_solar_cell_0.5_μm_thick_by_direct_absorption_percent": 3.5}, "structure": {"cell": {"a": 6.975, "b": 9.511, "c": 6.353}, "sites": [["Ho", "4c", 0.1008, 0.25, 0.4585], ["Sc", "4a", 0, 0, 0], ["S", "4c", 0.4504, 0.25, 0.6467], ["S", "8d", 0.1843, 0.5722, 0.6761]], "relaxed_in": "r²SCAN", "starting_structure": "a calculated one from the Materials Project"}, "ground_state": {"method": "r²SCAN", "program": "our DFT code", "energy_above_hull_meV_per_atom": 9, "magnetic_order_without_4f_moments": "none"}, "notes_on_the_results": {"notes": ["Every transition is moved up by 0.71 eV, which makes the least direct gap 2.96 eV, as in HSE06. The band gap in HSE06 is 2.72 eV, and without phonons nothing is absorbed between the two.", "The transition across r²SCAN's least direct gap, at Γ, is weak: its Kane energy 2|p|²/m is 0.31 eV, as a mean over polarisations (0.66 along a, 0.26 along b and 0.00 along c). That is summed over the 2 transitions within about 0.03 eV of the lowest. The first transition at that point whose mean Kane energy is 1 eV or more lies 0.19 eV higher.", "The polarisations' onsets lie close together: their spread, from where one reaches 1 per μm to where all do, is 0.07 eV.", "Up to 10 eV, the mean ε₂, smoothed, has a peak of 9.6 at 4.6 eV.", "Sunlight (AM1.5G) offers 3.8 mA/cm² above the band gap of 2.72 eV, of which a film 500 nm thick on a mirror, with no reflection at its front, absorbs 1.6 by direct transitions. With only the radiative loss of a perfect absorber with that gap, a film's efficiency would be 3.5%.", "The remaining notes are on the crystal's structure and ground state.", "The crystal's relaxation began in space group Pna2_1 with 20 atoms in the primitive cell, and ended within 0.03 Å of the higher symmetry of space group Pnma."], "on_the_method": {"known_error": "We have no test with 4f electrons held in the core, and in our tests on 54 other crystals with direct gaps over 1.2 eV, it missed the refractive index measured below the gap by 3% on average."}}, "run_times": {"this_property": ["Our DFT code, HSE06 single point with band energies (20 atoms, 24 k-points, bands at 4 k-points): 3.1 min on 16 vCPUs (AMD EPYC).", "Our DFT code, r²SCAN single point with independent-particle optics, 2 runs (20 atoms, 54 k-points): 40 s (1 k-point for the optics, 73 empty bands) and 13 min (120 empty bands) on 4 vCPUs (AMD EPYC).", "Together these used 1.7 vCPU-hours."]}}